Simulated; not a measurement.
{"formula": "HfAgIn", "space_group": "Pmmn", "property": "Bader charges", "method": {"name": "r²SCAN, with Bader's analysis of the density", "program": "our DFT code", "known_error": "In our tests on over 100 crystals, our DFT code's and VASP's mean charges of an element differed by 0.01 e in the median, and by about 0.3 e at most, in perchlorates, where our DFT code's match a calculation with all the electrons."}, "notes": ["A Bader charge is not an oxidation state: in a salt it's usually smaller, and in an alloy it also counts how the atoms share the space.", "Our own script averages the atoms' charges, and gives any maximum of the density on a bond between two like atoms of a non-metal or metalloid to those atoms.", "Electrons between the atoms, as in an electride, count as an atom's unless the density has a maximum there.", "The values leave out spin–orbit coupling."], "structure": {"origin_choice": 2, "cell": {"a": 3.229, "b": 4.541, "c": 8.36}, "sites": [["Hf", "2a", 0.25, 0.25, 0.1017], ["Ag", "2b", 0.25, 0.75, 0.5536], ["In", "2a", 0.25, 0.25, 0.7454]], "relaxed_in": "r²SCAN", "starting_structure": "a calculated one from the Alexandria database"}, "values": {"mean_charges_e": {"Hf": 0.83, "Ag": -0.3, "In": -0.52}, "mean_basin_volumes_Å3": {"Hf": 19.1, "Ag": 19.5, "In": 22.7}}, "ground_state": {"method": "r²SCAN", "program": "our DFT code", "energy_above_hull_meV_per_atom": 42, "magnetic_order": "none"}, "run_times": {"this_property": ["Our DFT code, r²SCAN single point with Bader charges (6 atoms, 720 k-points): 44 s on 4 vCPUs (Intel Xeon)."]}}